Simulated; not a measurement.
{"formula": "MgAlCrS4", "space_group": "Imma", "property": "relaxed structure and formation energy", "method": {"name": "r²SCAN", "program": "dft", "known_error": "On compounds other than oxides and halides in our tests, it missed measured formation enthalpies by 0.06 eV per atom and volumes by 1.6% on average. Its competing phases and elements may have used any of our builds. Put on one zero, their energies agreed within 0.13 meV per atom in nine of ten, but about one magnetic run in fifty ended in another state."}, "notes": ["A learned potential took the relaxation's first steps, and DFT finished it. No distortion of lower symmetry was looked for, except any that an order of spins or orbitals brings, so the crystal may be unstable against one.", "The hull is built from a list of measured and predicted phases of these elements, in the same method. Most of those were relaxed by a learned potential and then loosely by DFT, which in a few left the potential's cell as it was.", "In our tests the cohesive energies of 22 transition metals missed by 0.4 eV per atom on average, and a compound carries its elements' errors in proportion.", "A label such as S1 counts that element's sites, in the structure's order.", "Its gap is called direct or indirect in the zone of the magnetic cell, which is twice as large as the crystal's primitive cell and folds its bands.", "r²SCAN can choose the wrong magnetic order, or give one to a crystal that really has none."], "caution": "Some of these results are doubtful; see the notes after them.", "structure": {"cell": {"a": 7.103, "b": 7.195, "c": 10.174}, "sites": [["Mg", "4c", 0.25, 0.25, 0.25], ["Al", "4e", 0, 0.25, 0.6363], ["Cr", "4a", 0, 0, 0], ["S", "8h", 0, 0.0055, 0.2375], ["S", "8i", 0.2357, 0.25, 0.9989]], "relaxed_in": "r²SCAN", "before_relaxation": {"source": "a calculated one from the Alexandria database", "space_group": "Imma", "cell": {"a": 7.116, "b": 7.222, "c": 10.226}, "sites": [["Mg", "4c", 0.25, 0.25, 0.25], ["Al", "4e", 0, 0.25, 0.637], ["Cr", "4a", 0, 0, 0], ["S", "8h", 0, 0.0054, 0.2362], ["S", "8i", 0.2346, 0.25, 0.9988]]}}, "values": {"formation_energy_eV_per_atom": -1.289, "energy_above_hull_meV_per_atom": 35, "cohesive_energy_eV_per_atom": 4.23, "band_gap_eV": 1.44, "gap_is_direct": false, "least_direct_gap_eV": 1.75, "density_g_per_cm3": 2.96, "volume_Å3_per_atom": 18.57, "magnetic_order": "antiferromagnetic", "kind_of_order_is_decided_in_this_method": true, "net_moment_μB_per_formula_unit": 0.0, "dimensions_of_bonding": 3, "is_polar": false, "nearest_neighbours_Å": {"Al–S": 2.24, "Cr–S": 2.42, "Mg–S": 2.5}, "neighbours": {"Mg": "6 S (4 at 2.50 and 2 at 2.56 Å) [MgS₆ octahedron, angles 85 to 95°]", "Al": "4 S (2 at 2.24 and 2 at 2.33 Å) [AlS₄ tetrahedron]", "Cr": "6 S (2 at 2.42 and 4 at 2.46 Å) [CrS₆ octahedron, angles 86 to 94°]", "S1": "1 Al at 2.24 Å, 1 Cr at 2.42 Å and 2 Mg at 2.50 Å", "S2": "1 Al at 2.33 Å, 2 Cr at 2.46 Å and 1 Mg at 2.56 Å"}, "shortest_distances_of_other_pairs_Å": {"Mg–Mg": 3.55, "Mg–Cr": 3.59, "Cr–Cr": 3.6}, "lowest_mixture_of_other_formulas": [{"formula": "MgAl2S4", "space_group": "Pnma", "share_of_atoms": 0.5, "formation_energy_eV_per_atom": -1.401, "structure_is_from": "the Materials Project"}, {"formula": "MgCr2S4", "space_group": "Fd-3m", "share_of_atoms": 0.5, "formation_energy_eV_per_atom": -1.248, "structure_is_from": "the Materials Project"}], "energy_above_that_mixture_meV_per_atom": 35}, "notes_on_the_results": {"notes": ["Through its 6 S, Mg shares edges with 2 Mg and 4 Cr, and corners with 6 Al. Through its 4 S, Al shares corners with 6 Mg and 6 Cr. Through its 6 S, Cr shares edges with 4 Mg and 2 Cr, and corners with 6 Al.", "The formation energy is relative to hcp Mg, fcc Al, antiferromagnetic bcc Cr and orthorhombic S₈.", "Another structure of this formula, one from the Materials Project in space group Imma too but with its atoms arranged differently, lies 29 meV per atom below the crystal. That structure has a formation energy of −1.318 eV per atom and 18.8 Å³ per atom, and is listed with 14 atoms in its primitive cell. On its own mesh of k-points, that structure's gap is 1.9 eV in r²SCAN (a full calculation may find another magnetic order, and a gap that differs by about 1 eV).", "Without a U, the gap in r²SCAN of a compound with moments on an open d shell can be several times too narrow."]}, "run_times": {"relaxation_and_ground_state": ["The learned potential PET-OMat, first guess at the structure, which DFT may not use (14 atoms): 13 s on 4 vCPUs (Intel Xeon).", "r²SCAN single point, 8 runs: from 6 s (14 atoms, 48 k-points, light settings) to 15 s (28 atoms, 24 k-points, spin-polarised, light settings) on 4 vCPUs (AMD EPYC), summing to 77 s.", "r²SCAN single point, 7 runs (spin-polarised): from 6 s (28 atoms, 32 k-points, light settings) to 14 s (28 atoms, 72 k-points) on 16 vCPUs (AMD EPYC), summing to 63 s.", "r²SCAN relaxation (14 atoms, 48 k-points, spin-polarised, 6 steps): 13 s on 16 vCPUs (AMD EPYC).", "r²SCAN single point with band energies, 3 runs (28 atoms, 72 k-points, spin-polarised): from 14 s (bands at 7 k-points) to 22 s (bands at 42 k-points) on 16 vCPUs (AMD EPYC), summing to 57 s.", "Together these used 41 vCPU-minutes."]}}